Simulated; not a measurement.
{"formula": "Ba4TeSeAt2", "space_group": "P2/m", "property": "band gap", "method": {"name": "HSE06, without phonons or spin–orbit coupling", "program": "dft", "known_error": "In our tests HSE06 closed several narrow gaps, of up to 0.3 eV, and an optical one of 0.75 eV. A zero can also be false where the real crystal has a lower symmetry."}, "notes": ["The calculation keeps the crystal's symmetry, so it could miss a gap that needs orbitals or charges to order, or atoms to pair.", "The remaining notes are on the crystal's structure and ground state.", "Nearly all the compounds of At from which the hull is built are copies of like elements' compounds, so a missing competing phase is likelier than usual.", "Spin–orbit coupling, left out unless a result names it, is strong in At. In our r²SCAN tests it raised four astatides' formation energies by 0.2 eV per At atom, lowered KAtF₄'s by as much, and narrowed the astatides' gaps by up to 0.9 eV."], "values": {"band_gap_eV": 0.0, "band_gap_with_spin_orbit_eV": null}, "structure": {"cell": {"a": 8.418, "b": 4.851, "c": 8.687, "beta": 108.76}, "sites": [["Ba", "2m", 0.2737, 0, 0.7876], ["Ba", "2n", 0.2515, 0.5, 0.2198], ["Te", "1a", 0, 0, 0], ["Se", "1e", 0.5, 0.5, 0], ["At", "1f", 0, 0.5, 0.5], ["At", "1g", 0.5, 0, 0.5]], "relaxed_in": "r²SCAN+rVV10", "starting_structure": "a guess, made by putting other elements into another crystal's structure, with its cell estimated from like compounds, by learned potentials and a fit to DFT's volumes"}, "ground_state": {"method": "r²SCAN+rVV10", "program": "dft", "energy_above_hull_meV_per_atom": 6, "band_gap_eV": 0.0, "band_gap_with_spin_orbit_eV": 0.0, "magnetic_order": "none"}, "notes_on_the_results": {"notes": ["HSE06 with spin–orbit coupling wasn't run, since so plain a metal would have no gap with it either."]}, "run_times": {"this_property": ["HSE06 single point with band energies (8 atoms, 50 k-points, bands at 10 k-points): 84 s on 16 vCPUs (Intel Xeon)."]}}